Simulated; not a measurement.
{"formula": "LiTi2O4", "space_group": "P2/m", "property": "shifts of the vibrations at Γ with pressure", "method": {"name": "harmonic modes at Γ, from force constants by displacements in r²SCAN+U, in cells with 2% less and more volume, with the shape and atoms relaxed, in the same magnetic order", "program": "The DFT code, with our own scripts for the modes and their slopes", "known_error": "In our only test on a metal, Sb, the slope was nearly twice the measured one, while in 14 insulators without moments, half of 62 measured slopes, all under 10 cm⁻¹ per GPa, were met within 0.4."}, "notes": ["A Grüneisen parameter is −d ln ν/d ln V, and a slope is that times the frequency over the bulk modulus, both at zero pressure and 0 K.", "A line whose frequency is imaginary or zero is given no shift.", "Under 50 cm⁻¹ neither a Grüneisen parameter nor a slope counts as a value, since a small error in the forces can change them much.", "In our tests, two codes' Grüneisen parameters differed by up to 0.15 for lines above 170 cm⁻¹, and mostly by up to 0.4 for those from 90 to 150, and none under 90 was compared. For a line near 90 cm⁻¹ that pressure softens fast, they were −5.9 and −4.4.", "The cell's angles change too, so the axes' changes needn't add up to the volume's.", "A negative frequency is an imaginary one.", "The k-points can move a metal's low modes far: in our tests a denser mesh raised one by half in one metal, and made a large imaginary one real in another.", "Wavevectors q are in the reciprocal axes of the conventional cell.", "The remaining notes are on the crystal's structure and ground state.", "The crystal's structure is within 0.1 Å of space group C2/m.", "r²SCAN+U can choose the wrong magnetic order, or give one to a crystal that really has none.", "A U can give moments to a compound with one d electron that really has none, as it does the metal SrVO₃, and VO₂, whose ions really pair.", "With a U, an order of the d orbitals can distort a crystal far more than it really does."], "caution": "Some of these results are doubtful; see the notes after them.", "structure": {"cell": {"a": 5.99, "b": 5.915, "c": 8.477, "beta": 90.53}, "sites": [["Li", "2m", 0.2448, 0, 0.3725], ["Li", "2n", 0.2529, 0.5, 0.1234], ["Ti", "1a", 0, 0, 0], ["Ti", "1d", 0.5, 0, 0], ["Ti", "1f", 0, 0.5, 0.5], ["Ti", "1h", 0.5, 0.5, 0.5], ["Ti", "4o", 0.2533, 0.2521, 0.7505], ["O", "2m", 0.0269, 0, 0.7656], ["O", "2m", 0.4809, 0, 0.767], ["O", "2n", 0.0235, 0.5, 0.7335], ["O", "2n", 0.4762, 0.5, 0.7391], ["O", "4o", 0.2452, 0.2748, 0.5146], ["O", "4o", 0.2582, 0.2298, 0.9821]], "relaxed_in": "r²SCAN+U (U = 1.4 eV on Ti)", "starting_structure": "a measured one from the Crystallography Open Database"}, "values": {"highest_mode_slope_cm-1_per_GPa": null, "highest_mode_gruneisen_parameter": null, "least_gruneisen_parameter_of_modes_from_50_cm-1": null, "modes": [{"frequency_cm-1": -513, "symmetry": "Au", "allowed_in": "infrared", "gruneisen_parameter": null, "slope_cm-1_per_GPa": null, "kinetic_energy_and_motion": "O 96%; stretches Ti–O"}, {"frequency_cm-1": -466, "symmetry": "Bg", "allowed_in": "Raman", "gruneisen_parameter": null, "slope_cm-1_per_GPa": null, "kinetic_energy_and_motion": "O 97%; stretches Ti–O"}, {"frequency_cm-1": 36, "symmetry": "Bu", "allowed_in": "infrared", "gruneisen_parameter": null, "slope_cm-1_per_GPa": null, "kinetic_energy_and_motion": "Ti 89%"}, {"frequency_cm-1": 90, "symmetry": "Bg", "allowed_in": "Raman", "gruneisen_parameter": null, "slope_cm-1_per_GPa": null, "kinetic_energy_and_motion": "Ti 79%, O 20%"}, {"frequency_cm-1": 103, "symmetry": "Au", "allowed_in": "infrared", "gruneisen_parameter": null, "slope_cm-1_per_GPa": null, "kinetic_energy_and_motion": "Ti 92%"}, {"frequency_cm-1": 107, "symmetry": "Bu", "allowed_in": "infrared", "gruneisen_parameter": null, "slope_cm-1_per_GPa": null, "kinetic_energy_and_motion": "Ti 75%, O 25%"}, {"frequency_cm-1": 118, "symmetry": "Bu", "allowed_in": "infrared", "gruneisen_parameter": null, "slope_cm-1_per_GPa": null, "kinetic_energy_and_motion": "Ti 86%"}, {"frequency_cm-1": 126, "symmetry": "Au", "allowed_in": "infrared", "gruneisen_parameter": null, "slope_cm-1_per_GPa": null, "kinetic_energy_and_motion": "Ti 90%"}, {"frequency_cm-1": 126, "symmetry": "Bg", "allowed_in": "Raman", "gruneisen_parameter": null, "slope_cm-1_per_GPa": null, "kinetic_energy_and_motion": "Ti 67%, O 32%"}, {"frequency_cm-1": 161, "symmetry": "Ag", "allowed_in": "Raman", "gruneisen_parameter": null, "slope_cm-1_per_GPa": null, "kinetic_energy_and_motion": "Ti 75%, O 23%"}, {"frequency_cm-1": 179, "symmetry": "Au", "allowed_in": "infrared", "gruneisen_parameter": null, "slope_cm-1_per_GPa": null, "kinetic_energy_and_motion": "Ti 70%, O 22%"}, {"frequency_cm-1": 180, "symmetry": "Bu", "allowed_in": "infrared", "gruneisen_parameter": null, "slope_cm-1_per_GPa": null, "kinetic_energy_and_motion": "Ti 76%, O 20%"}, {"frequency_cm-1": 187, "symmetry": "Ag", "allowed_in": "Raman", "gruneisen_parameter": null, "slope_cm-1_per_GPa": null, "kinetic_energy_and_motion": "Ti 61%, O 30%"}, {"frequency_cm-1": 197, "symmetry": "Au", "allowed_in": "infrared", "gruneisen_parameter": null, "slope_cm-1_per_GPa": null, "kinetic_energy_and_motion": "Ti 90%"}, {"frequency_cm-1": 211, "symmetry": "Bg", "allowed_in": "Raman", "gruneisen_parameter": null, "slope_cm-1_per_GPa": null, "kinetic_energy_and_motion": "Ti 72%, O 25%"}, {"frequency_cm-1": 232, "symmetry": "Bu", "allowed_in": "infrared", "gruneisen_parameter": null, "slope_cm-1_per_GPa": null, "kinetic_energy_and_motion": "Ti 73%, O 21%"}, {"frequency_cm-1": 233, "symmetry": "Au", "allowed_in": "infrared", "gruneisen_parameter": null, "slope_cm-1_per_GPa": null, "kinetic_energy_and_motion": "Ti 94%"}, {"frequency_cm-1": 272, "symmetry": "Bu", "allowed_in": "infrared", "gruneisen_parameter": null, "slope_cm-1_per_GPa": null, "kinetic_energy_and_motion": "Ti 67%, Li 22%"}, {"frequency_cm-1": 290, "symmetry": "Au", "allowed_in": "infrared", "gruneisen_parameter": null, "slope_cm-1_per_GPa": null, "kinetic_energy_and_motion": "Ti 59%, Li 31%"}, {"frequency_cm-1": 290, "symmetry": "Bu", "allowed_in": "infrared", "gruneisen_parameter": null, "slope_cm-1_per_GPa": null, "kinetic_energy_and_motion": "Ti 56%, Li 32%"}, {"frequency_cm-1": 311, "symmetry": "Ag", "allowed_in": "Raman", "gruneisen_parameter": null, "slope_cm-1_per_GPa": null, "kinetic_energy_and_motion": "Ti 43%, Li 37%, O 20%"}, {"frequency_cm-1": 315, "symmetry": "Bg", "allowed_in": "Raman", "gruneisen_parameter": null, "slope_cm-1_per_GPa": null, "kinetic_energy_and_motion": "O 58%, Ti 38%"}, {"frequency_cm-1": 317, "symmetry": "Bu", "allowed_in": "infrared", "gruneisen_parameter": null, "slope_cm-1_per_GPa": null, "kinetic_energy_and_motion": "Li 65%, Ti 21%; stretches Li–O"}, {"frequency_cm-1": 323, "symmetry": "Bg", "allowed_in": "Raman", "gruneisen_parameter": null, "slope_cm-1_per_GPa": null, "kinetic_energy_and_motion": "O 64%, Li 32%"}, {"frequency_cm-1": 330, "symmetry": "Au", "allowed_in": "infrared", "gruneisen_parameter": null, "slope_cm-1_per_GPa": null, "kinetic_energy_and_motion": "O 92%; stretches Ti–O"}, {"frequency_cm-1": 331, "symmetry": "Bg", "allowed_in": "Raman", "gruneisen_parameter": null, "slope_cm-1_per_GPa": null, "kinetic_energy_and_motion": "O 71%, Li 24%"}, {"frequency_cm-1": 333, "symmetry": "Bu", "allowed_in": "infrared", "gruneisen_parameter": null, "slope_cm-1_per_GPa": null, "kinetic_energy_and_motion": "Li 45%, O 33%, Ti 22%"}, {"frequency_cm-1": 338, "symmetry": "Ag", "allowed_in": "Raman", "gruneisen_parameter": null, "slope_cm-1_per_GPa": null, "kinetic_energy_and_motion": "Li 83%, O 15%; stretches Li–O"}, {"frequency_cm-1": 347, "symmetry": "Bu", "allowed_in": "infrared", "gruneisen_parameter": null, "slope_cm-1_per_GPa": null, "kinetic_energy_and_motion": "O 55%, Ti 23%, Li 22%; stretches Ti–O"}, {"frequency_cm-1": 349, "symmetry": "Bg", "allowed_in": "Raman", "gruneisen_parameter": null, "slope_cm-1_per_GPa": null, "kinetic_energy_and_motion": "O 62%, Li 27%; stretches Ti–O"}, {"frequency_cm-1": 355, "symmetry": "Ag", "allowed_in": "Raman", "gruneisen_parameter": null, "slope_cm-1_per_GPa": null, "kinetic_energy_and_motion": "Li 70%, O 29%"}, {"frequency_cm-1": 357, "symmetry": "Bu", "allowed_in": "infrared", "gruneisen_parameter": null, "slope_cm-1_per_GPa": null, "kinetic_energy_and_motion": "Li 39%, O 39%, Ti 22%; stretches Li–O and Ti–O"}, {"frequency_cm-1": 359, "symmetry": "Ag", "allowed_in": "Raman", "gruneisen_parameter": null, "slope_cm-1_per_GPa": null, "kinetic_energy_and_motion": "Li 53%, O 28%, Ti 19%"}, {"frequency_cm-1": 360, "symmetry": "Au", "allowed_in": "infrared", "gruneisen_parameter": null, "slope_cm-1_per_GPa": null, "kinetic_energy_and_motion": "O 59%, Li 26%, Ti 16%; stretches Ti–O"}, {"frequency_cm-1": 368, "symmetry": "Bu", "allowed_in": "infrared", "gruneisen_parameter": null, "slope_cm-1_per_GPa": null, "kinetic_energy_and_motion": "Li 44%, O 40%, Ti 16%"}, {"frequency_cm-1": 369, "symmetry": "Au", "allowed_in": "infrared", "gruneisen_parameter": null, "slope_cm-1_per_GPa": null, "kinetic_energy_and_motion": "O 78%; stretches Ti–O"}, {"frequency_cm-1": 370, "symmetry": "Ag", "allowed_in": "Raman", "gruneisen_parameter": null, "slope_cm-1_per_GPa": null, "kinetic_energy_and_motion": "Li 66%, O 32%; stretches Li–O"}, {"frequency_cm-1": 372, "symmetry": "Bg", "allowed_in": "Raman", "gruneisen_parameter": null, "slope_cm-1_per_GPa": null, "kinetic_energy_and_motion": "O 78%, Li 19%; stretches Ti–O"}, {"frequency_cm-1": 377, "symmetry": "Bu", "allowed_in": "infrared", "gruneisen_parameter": null, "slope_cm-1_per_GPa": null, "kinetic_energy_and_motion": "O 68%, Ti 17%, Li 16%; stretches Ti–O"}, {"frequency_cm-1": 378, "symmetry": "Bg", "allowed_in": "Raman", "gruneisen_parameter": null, "slope_cm-1_per_GPa": null, "kinetic_energy_and_motion": "Li 66%, O 33%; stretches Li–O"}, {"frequency_cm-1": 382, "symmetry": "Au", "allowed_in": "infrared", "gruneisen_parameter": null, "slope_cm-1_per_GPa": null, "kinetic_energy_and_motion": "Li 52%, O 35%; stretches Li–O"}, {"frequency_cm-1": 383, "symmetry": "Bu", "allowed_in": "infrared", "gruneisen_parameter": null, "slope_cm-1_per_GPa": null, "kinetic_energy_and_motion": "O 52%, Li 36%"}, {"frequency_cm-1": 393, "symmetry": "Ag", "allowed_in": "Raman", "gruneisen_parameter": null, "slope_cm-1_per_GPa": null, "kinetic_energy_and_motion": "O 76%, Li 24%"}, {"frequency_cm-1": 401, "symmetry": "Au", "allowed_in": "infrared", "gruneisen_parameter": null, "slope_cm-1_per_GPa": null, "kinetic_energy_and_motion": "O 77%"}, {"frequency_cm-1": 401, "symmetry": "Bu", "allowed_in": "infrared", "gruneisen_parameter": null, "slope_cm-1_per_GPa": null, "kinetic_energy_and_motion": "O 53%, Li 25%, Ti 23%"}, {"frequency_cm-1": 405, "symmetry": "Bg", "allowed_in": "Raman", "gruneisen_parameter": null, "slope_cm-1_per_GPa": null, "kinetic_energy_and_motion": "O 94%; stretches Ti–O"}, {"frequency_cm-1": 406, "symmetry": "Bu", "allowed_in": "infrared", "gruneisen_parameter": null, "slope_cm-1_per_GPa": null, "kinetic_energy_and_motion": "O 54%, Ti 39%"}, {"frequency_cm-1": 411, "symmetry": "Ag", "allowed_in": "Raman", "gruneisen_parameter": null, "slope_cm-1_per_GPa": null, "kinetic_energy_and_motion": "O 80%; stretches Ti–O"}, {"frequency_cm-1": 413, "symmetry": "Au", "allowed_in": "infrared", "gruneisen_parameter": null, "slope_cm-1_per_GPa": null, "kinetic_energy_and_motion": "O 51%, Li 41%; stretches Li–O and Ti–O"}, {"frequency_cm-1": 418, "symmetry": "Bu", "allowed_in": "infrared", "gruneisen_parameter": null, "slope_cm-1_per_GPa": null, "kinetic_energy_and_motion": "O 77%, Ti 16%; stretches Ti–O"}, {"frequency_cm-1": 419, "symmetry": "Ag", "allowed_in": "Raman", "gruneisen_parameter": null, "slope_cm-1_per_GPa": null, "kinetic_energy_and_motion": "O 93%; stretches Ti–O"}, {"frequency_cm-1": 422, "symmetry": "Bg", "allowed_in": "Raman", "gruneisen_parameter": null, "slope_cm-1_per_GPa": null, "kinetic_energy_and_motion": "O 80%, Li 17%; stretches Ti–O"}, {"frequency_cm-1": 423, "symmetry": "Au", "allowed_in": "infrared", "gruneisen_parameter": null, "slope_cm-1_per_GPa": null, "kinetic_energy_and_motion": "O 87%; stretches Ti–O"}, {"frequency_cm-1": 425, "symmetry": "Bu", "allowed_in": "infrared", "gruneisen_parameter": null, "slope_cm-1_per_GPa": null, "kinetic_energy_and_motion": "O 77%, Ti 18%; stretches Ti–O"}, {"frequency_cm-1": 430, "symmetry": "Au", "allowed_in": "infrared", "gruneisen_parameter": null, "slope_cm-1_per_GPa": null, "kinetic_energy_and_motion": "O 93%; stretches Ti–O"}, {"frequency_cm-1": 431, "symmetry": "Bg", "allowed_in": "Raman", "gruneisen_parameter": null, "slope_cm-1_per_GPa": null, "kinetic_energy_and_motion": "O 96%; stretches Ti–O"}, {"frequency_cm-1": 439, "symmetry": "Ag", "allowed_in": "Raman", "gruneisen_parameter": null, "slope_cm-1_per_GPa": null, "kinetic_energy_and_motion": "O 94%; stretches Ti–O"}, {"frequency_cm-1": 454, "symmetry": "Ag", "allowed_in": "Raman", "gruneisen_parameter": null, "slope_cm-1_per_GPa": null, "kinetic_energy_and_motion": "O 92%"}, {"frequency_cm-1": 458, "symmetry": "Bu", "allowed_in": "infrared", "gruneisen_parameter": null, "slope_cm-1_per_GPa": null, "kinetic_energy_and_motion": "O 87%; stretches Ti–O"}, {"frequency_cm-1": 464, "symmetry": "Ag", "allowed_in": "Raman", "gruneisen_parameter": null, "slope_cm-1_per_GPa": null, "kinetic_energy_and_motion": "O 83%"}, {"frequency_cm-1": 472, "symmetry": "Bg", "allowed_in": "Raman", "gruneisen_parameter": null, "slope_cm-1_per_GPa": null, "kinetic_energy_and_motion": "O 98%"}, {"frequency_cm-1": 476, "symmetry": "Bu", "allowed_in": "infrared", "gruneisen_parameter": null, "slope_cm-1_per_GPa": null, "kinetic_energy_and_motion": "O 56%, Ti 37%; stretches Ti–O"}, {"frequency_cm-1": 481, "symmetry": "Au", "allowed_in": "infrared", "gruneisen_parameter": null, "slope_cm-1_per_GPa": null, "kinetic_energy_and_motion": "O 100%; stretches Ti–O"}, {"frequency_cm-1": 493, "symmetry": "Ag", "allowed_in": "Raman", "gruneisen_parameter": null, "slope_cm-1_per_GPa": null, "kinetic_energy_and_motion": "O 88%; stretches Ti–O"}, {"frequency_cm-1": 501, "symmetry": "Ag", "allowed_in": "Raman", "gruneisen_parameter": null, "slope_cm-1_per_GPa": null, "kinetic_energy_and_motion": "O 93%; stretches Ti–O"}, {"frequency_cm-1": 504, "symmetry": "Bg", "allowed_in": "Raman", "gruneisen_parameter": null, "slope_cm-1_per_GPa": null, "kinetic_energy_and_motion": "O 91%; stretches Ti–O"}, {"frequency_cm-1": 505, "symmetry": "Bu", "allowed_in": "infrared", "gruneisen_parameter": null, "slope_cm-1_per_GPa": null, "kinetic_energy_and_motion": "O 87%; stretches Ti–O"}, {"frequency_cm-1": 515, "symmetry": "Bu", "allowed_in": "infrared", "gruneisen_parameter": null, "slope_cm-1_per_GPa": null, "kinetic_energy_and_motion": "O 50%, Ti 50%"}, {"frequency_cm-1": 521, "symmetry": "Ag", "allowed_in": "Raman", "gruneisen_parameter": null, "slope_cm-1_per_GPa": null, "kinetic_energy_and_motion": "O 80%, Ti 18%; stretches Ti–O"}, {"frequency_cm-1": 534, "symmetry": "Au", "allowed_in": "infrared", "gruneisen_parameter": null, "slope_cm-1_per_GPa": null, "kinetic_energy_and_motion": "O 78%, Ti 21%; stretches Ti–O"}, {"frequency_cm-1": 549, "symmetry": "Ag", "allowed_in": "Raman", "gruneisen_parameter": null, "slope_cm-1_per_GPa": null, "kinetic_energy_and_motion": "O 87%; stretches Ti–O"}, {"frequency_cm-1": 549, "symmetry": "Bu", "allowed_in": "infrared", "gruneisen_parameter": null, "slope_cm-1_per_GPa": null, "kinetic_energy_and_motion": "O 65%, Ti 34%; stretches Ti–O"}, {"frequency_cm-1": 566, "symmetry": "Au", "allowed_in": "infrared", "gruneisen_parameter": null, "slope_cm-1_per_GPa": null, "kinetic_energy_and_motion": "O 55%, Ti 44%; stretches Ti–O"}, {"frequency_cm-1": 569, "symmetry": "Ag", "allowed_in": "Raman", "gruneisen_parameter": null, "slope_cm-1_per_GPa": null, "kinetic_energy_and_motion": "O 77%, Ti 21%; stretches Ti–O"}, {"frequency_cm-1": 572, "symmetry": "Bu", "allowed_in": "infrared", "gruneisen_parameter": null, "slope_cm-1_per_GPa": null, "kinetic_energy_and_motion": "O 94%; stretches Ti–O"}, {"frequency_cm-1": 574, "symmetry": "Ag", "allowed_in": "Raman", "gruneisen_parameter": null, "slope_cm-1_per_GPa": null, "kinetic_energy_and_motion": "O 90%"}, {"frequency_cm-1": 575, "symmetry": "Bu", "allowed_in": "infrared", "gruneisen_parameter": null, "slope_cm-1_per_GPa": null, "kinetic_energy_and_motion": "O 56%, Ti 42%; stretches Ti–O"}, {"frequency_cm-1": 584, "symmetry": "Ag", "allowed_in": "Raman", "gruneisen_parameter": null, "slope_cm-1_per_GPa": null, "kinetic_energy_and_motion": "O 89%; stretches Ti–O"}, {"frequency_cm-1": 587, "symmetry": "Bu", "allowed_in": "infrared", "gruneisen_parameter": null, "slope_cm-1_per_GPa": null, "kinetic_energy_and_motion": "O 81%, Ti 18%; stretches Ti–O"}, {"frequency_cm-1": 594, "symmetry": "Bu", "allowed_in": "infrared", "gruneisen_parameter": null, "slope_cm-1_per_GPa": null, "kinetic_energy_and_motion": "O 75%, Ti 25%; stretches Ti–O"}, {"frequency_cm-1": 636, "symmetry": "Ag", "allowed_in": "Raman", "gruneisen_parameter": null, "slope_cm-1_per_GPa": null, "kinetic_energy_and_motion": "O 100%"}], "bulk_modulus_GPa": 129, "percent_change_of_axes_for_1_percent_of_volume": {"a": 0.38, "b": 0.33, "c": 0.29}}, "measured": ["The measured highest Raman-active phonon that isn't an LO mode is 625 cm⁻¹, at 294 K, by Raman scattering, on a single-crystalline film (Chen et al., arXiv:1705.05568, 2017).", "A measured frequency includes anharmonicity, which a harmonic one leaves out, and a mode that the measurement doesn't see can lie higher."], "ground_state": {"method": "r²SCAN+U", "program": "dft", "energy_above_hull_meV_per_atom": 2, "magnetic_order": "ferrimagnetic", "kind_of_order_is_decided_in_this_method": false}, "notes_on_the_results": {"notes": ["In frozen waves, with the same functional and other k-points, the mode nearest to the one at 513i cm⁻¹ lies at 491i, so that frequency is doubtful.", "In frozen waves, with the same functional and other k-points, the mode nearest to the one at 36 cm⁻¹ lies at 74, so that frequency is doubtful.", "The line at 36 cm⁻¹ would turn imaginary within the range of volume, so its slope holds only close to the relaxed crystal.", "If it's really a metal, free electrons largely hide the infrared lines.", "An imaginary frequency means that in r²SCAN+U the crystal would distort along that vibration. Moving the atoms along the vibration at 513i cm⁻¹ would lower the space group to P2.", "No shift counts as a value, since the structure is unstable as calculated.", "Its harmonic spectrum, by frozen waves, has a mode of 535i cm⁻¹ at q = (1/2, 0, 1/2), so the crystal may distort at 0 K, and all of this is for the undistorted structure. r²SCAN can invent an imaginary mode in a magnetic metal: in our test it gave a stable ferromagnet (hcp Co) a large one, in two programs.", "The remaining notes are on the crystal's structure and ground state.", "The crystal's relaxation began in space group Fd-3m with 14 atoms in the primitive cell, and didn't keep that symmetry.", "The magnetic order is undecided, since the runs disagree on how the lowest states rank.", "Against the structure on which the magnetic orders were first compared, the lowest one's relaxation strains the crystal by up to 2.0% and shifts atoms by up to 0.08 Å.", "The crystal comes out as a metal with its U, which suits insulators: a U favours moments, and an order of charges or orbitals that would open a gap can be missed."]}, "run_times": {"this_property": ["r²SCAN+U relaxation in a fixed cell, 7 runs (28 atoms, 294 k-points, spin-polarised): from 67 s (1 step) to 3.5 min (6 steps) on 16 vCPUs (AMD EPYC), summing to 16 min.", "r²SCAN+U finite-difference Γ-point phonons with their ground state, 3 runs (28 atoms, 294 k-points, spin-polarised): 5.0 to 5.6 h each on 16 vCPUs (Intel Xeon), summing to 16 h.", "Together these used 261 vCPU-hours."]}}